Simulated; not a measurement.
{"formula": "Ba2Au2Bi", "space_group": "Immm", "property": "Bader charges", "method": {"name": "r²SCAN+rVV10, with Bader's analysis of the density", "program": "our DFT code", "known_error": "In our tests on over 100 crystals, our DFT code's and VASP's mean charges of an element differed by 0.01 e in the median, and by about 0.3 e at most, in perchlorates, where our DFT code's match a calculation with all the electrons."}, "notes": ["A Bader charge is not an oxidation state: in a salt it's usually smaller, and in an alloy it also counts how the atoms share the space.", "Our own script averages the atoms' charges, and gives any maximum of the density on a bond between two like atoms of a non-metal or metalloid to those atoms.", "Electrons between the atoms, as in an electride, count as an atom's unless the density has a maximum there.", "The values leave out spin–orbit coupling."], "values": {"mean_charges_e": {"Ba": 1.27, "Au": -0.9, "Bi": -0.74}, "mean_basin_volumes_Å3": {"Ba": 27.1, "Au": 30.4, "Bi": 39.3}}, "structure": {"cell": {"a": 5.024, "b": 6.791, "c": 9.032}, "sites": [["Ba", "4i", 0, 0, 0.2924], ["Au", "4g", 0, 0.2946, 0], ["Bi", "2b", 0, 0.5, 0.5]], "relaxed_in": "r²SCAN+rVV10", "starting_structure": "a calculated one from the Alexandria database"}, "ground_state": {"method": "r²SCAN+rVV10", "program": "our DFT code", "energy_above_hull_meV_per_atom": 63, "magnetic_order": "none"}, "run_times": {"this_property": ["Our DFT code, r²SCAN+rVV10 single point with Bader charges (5 atoms, 576 k-points): 26 s on 4 vCPUs (AMD EPYC)."]}}